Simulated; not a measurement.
{"formula": "Ag2TaF8", "space_group": "C2/m", "property": "magnetic ground state among collinear orders", "method": {"name": "r²SCAN+rVV10", "program": "dft", "known_error": "On oxides and halides that come out as metals without a U in our tests, it told rightly whether a magnet has a net moment or is an antiferromagnet in 25 of 44, and gave moments to 32 of 38 that have no magnetic order. Its competing phases and elements may have used one too. Put on one zero, their energies agreed within 0.13 meV per atom in nine of ten, but about one magnetic run in fifty ended in another state."}, "notes": ["The moments are spins alone, and a site's is that within a sphere whose radius is about 0.4 of its atom's shortest bond.", "A label such as F2 counts that element's sites, in the structure's order.", "The values with spin–orbit coupling rest on a further run, with no atom moved and the spins started along c. All the others leave it out.", "Without a U, r²SCAN+rVV10 can turn an insulating oxide or halide with moments into a metal.", "r²SCAN+rVV10 can give a metal moments that are too large, or that the real one lacks, and can choose the wrong order."], "caution": "Some of these results are doubtful; see the notes after them.", "structure": {"cell": {"a": 9.529, "b": 7.672, "c": 4.452, "beta": 104.98}, "sites": [["Ag", "4i", 0.3638, 0, 0.6791], ["Ta", "2a", 0, 0, 0], ["F", "4i", 0.1257, 0, 0.7311], ["F", "4i", 0.3922, 0, 0.1993], ["F", "8j", 0.1191, 0.1776, 0.2368]], "relaxed_in": "r²SCAN+rVV10", "starting_structure": "a calculated one from the Alexandria database"}, "values": {"magnetic_order": "ferromagnetic", "kind_of_order_is_decided_in_this_method": false, "net_moment_μB_per_formula_unit": 1.0, "magnetisation_T": 0.074, "site_moments_μB": {"Ag": 0.31, "F2": 0.16}, "spin_polarisation_at_fermi_level_percent": -100, "whole_band_gap_of_the_insulating_spin_eV": 3.71, "with_spin_orbit": {"sizes_of_spin_moments_μB": {"Ag": 0.31, "F": {"from": 0.0, "to": 0.16}}, "net_spin_moment_μB_per_formula_unit": 0.97}, "without_it_on_the_same_k_points": {"sizes_of_spin_moments_μB": {"Ag": 0.31, "F": {"from": 0.0, "to": 0.16}}, "net_spin_moment_μB_per_formula_unit": 1.0}, "list_of_orders": [{"order": "parallel spins", "energy_meV_per_magnetic_atom": 0}, {"order": "spins opposed in none of the Ag–Ag pairs at 3.33 Å and all at 4.49 Å", "energy_meV_per_magnetic_atom": 0.0}, {"order": "spins opposed in all of the Ag–Ag pairs at 3.33 Å and all at 4.49 Å", "energy_meV_per_magnetic_atom": 1.9}, {"order": "no moments", "energy_meV_per_magnetic_atom": 43}]}, "ground_state": {"method": "r²SCAN+rVV10", "program": "dft", "energy_above_hull_meV_per_atom": 41}, "notes_on_the_results": {"notes": ["By their coarse meshes of k-points, the list's energies can be several meV off.", "The polarisation is averaged over about 0.1 eV, and is negative since it favours the minority spin.", "The magnetic order is undecided, since the lowest states are too close to rank with confidence. One of them has opposed spins and no net moment, and the values are for another. The pairs that F bridges at over 140° are Ag–F–Ag at 4.45 Å (167°).", "This is the lowest state found from 15 collinear starts. The list's distances and energies, per Ag, are from rougher runs with fewer k-points, on the structure relaxed from parallel spins. With the full k-points, and relaxed only where that promised a gain, the best other state lies within 0.1 meV per Ag of it.", "The ground state's Fermi level lies about 0.5 eV below a gap of about 2.8 eV, with 1 hole between them for every 11 atoms. It is a half-metal, with its gap in the majority spin."]}}